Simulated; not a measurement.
{"formula": "HfTaSi2As2", "space_group": "P4mm", "property": "orbital make-up of the electronic states", "method": {"name": "r²SCAN, with Löwdin's projections of the states", "program": "our DFT code", "known_error": "In our tests on 61 crystals, our DFT code and VASP agreed within 0.05 eV on a centre and 1 point on a share nine times in ten, but another choice of orbitals often changes a share by 10 to 60% of itself, and typically moves a centre by 0.1 eV, or by 0.3 for an early metal's d and 0.7 for a metal's p."}, "notes": ["Our DFT code projects the states on free atoms' orbitals, made orthogonal by Löwdin's method, and our own script averages over energy, so counts and shares are approximate.", "A shell's centre is the mean energy of the middle 80% of its filled states, over all its element's atoms, and its marks are the means around their 10% and 90% points. Its count includes its share of the bonds, so a formally empty shell has one too.", "Energies are from the Fermi level, and states are counted down to −17 eV. A shell may have gaps between its marks, so its centre is a mean and needn't be a level. Weight in a distant band can pull a mark far out, and the centre too.", "Densities of states are of both spins, and are converged to about 5%, except beside narrow peaks and in dips. Those at the Fermi level are averaged over about 0.1 eV, so beside a steep edge they take in its tail.", "The rest of the states lies in shells that aren't named, such as most elements' outer s, or in no orbital, as between the atoms. Most metals' empty p shells aren't projected on, so their neighbours' counts and shares take in part of that weight.", "These states are calculated without spin–orbit coupling, which would split Hf 5d and Ta 5d."], "values": {"filled_shells": {"Hf 5d": {"electrons_per_atom": 3.2, "centre_eV": -2.9, "lower_mark_eV": null, "upper_mark_eV": -0.8}, "Ta 5d": {"electrons_per_atom": 4.1, "centre_eV": -3.07, "lower_mark_eV": null, "upper_mark_eV": -1.0}, "Si 3p": {"electrons_per_atom": 2.8, "centre_eV": null, "lower_mark_eV": null, "upper_mark_eV": -1.5}, "As 4s": {"electrons_per_atom": 1.6, "centre_eV": -11.17, "lower_mark_eV": -13.0, "upper_mark_eV": -7.1}, "As 4p": {"electrons_per_atom": 3.5, "centre_eV": -3.37, "lower_mark_eV": -6.4, "upper_mark_eV": -1.2}}, "states_at_the_fermi_level_per_eV_per_atom": 0.23, "mean_states_per_eV_per_atom_in_ranges_from_the_fermi_level": {"−1.5 to 0 eV": 0.36, "−0.3 to 0 eV": 0.24, "0 to 0.3 eV": 0.22, "0 to 1.5 eV": 0.24}, "shares_at_the_fermi_level_percent": {"Hf 5d": 26, "Ta 5d": 26, "As 4p": 23, "Si 3p": 16, "As 4s": 2, "the rest": 7}, "states_at_the_fermi_level_per_eV_per_atom_of_its_element": {"Hf 5d": 0.36, "Ta 5d": 0.36, "Si 3p": 0.11, "As 4s": 0.017, "As 4p": 0.16}}, "structure": {"cell": {"a": 3.539, "c": 8.058}, "sites": [["Hf", "1a", 0, 0, 0], ["Ta", "1b", 0.5, 0.5, 0.4815], ["Si", "2c", 0.5, 0, 0.7326], ["As", "1a", 0, 0, 0.3535], ["As", "1b", 0.5, 0.5, 0.1316]], "relaxed_in": "r²SCAN", "starting_structure": "a calculated one from the Open Quantum Materials Database"}, "ground_state": {"method": "r²SCAN", "program": "our DFT code", "energy_above_hull_meV_per_atom": 6, "magnetic_order": "none"}, "notes_on_the_results": {"notes": ["Part of Si 3p lies far down, among the s bands, which pull its lower mark down to −9.5 eV, and can pull its centre too, which comes out at −4.17 eV, so neither is given as a value.", "Part of Hf 5d lies far down, among the s bands, which pull its lower mark down to −8.9 eV, so that isn't given as a value.", "Part of Ta 5d lies far down, among the s bands, which pull its lower mark down to −8.0 eV, so that isn't given as a value.", "Within 1.5 eV of the Fermi level the density of states, per eV and atom and averaged over about 0.1 eV, is highest (0.62) at the lower end of that range. Within 1.5 eV of the Fermi level it is lowest (0.18) at +1.10 eV."]}, "run_times": {"this_property": ["Our DFT code, r²SCAN single point with density of states (6 atoms, 500 k-points, 2,888-point k-mesh for the density of states): 53 s on 4 vCPUs (AMD EPYC)."]}}